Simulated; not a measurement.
{"formula": "Ca6In2O", "space_group": "Fm-3m", "property": "core-level shift in X-ray photoemission", "of": {"line": "Ca 2p", "reference": "calcium, in space group 225"}, "method": {"name": "r²SCAN without spin–orbit coupling, with a core electron lifted to the Fermi level on one atom in a supercell of 36 atoms, and the valence electrons relaxed (ΔSCF). Our own script subtracts the reference crystal's result", "program": "VASP 6.6.1", "known_error": "Our only tests on magnets were ten lines of Fe, Co, Ni, NiO, Co₃Sn₂S₂, CuBi₂O₄ and VN (to which r²SCAN gives moments), of which divalent Cu's lay 1.5 eV below the measured one, and the others from 0.7 below to 0.4 above, while in ionic oxides without moments most lines were about 1 eV too high."}, "notes": ["A positive shift is a higher binding energy than the reference's. The initial-state part is from the level's depth in the ground state, and the screening part is positive where the hole is screened less well than in the reference. Satellites, vibrations and surfaces are left out.", "The level's depth is from the crystal's own cell, and the screening part from two runs of the supercell with the same settings, with the hole and without. There the hole's atom is a species of its own, and the others may have softer PAW files.", "The reference was calculated at its measured structure.", "The remaining notes are on the crystal's structure and ground state.", "r²SCAN can give a metal moments that are too large, or that the real one lacks, and can choose the wrong order."], "values": {"binding_energy_from_the_fermi_level_eV": 345.64, "binding_energy_shift_eV": -0.56, "initial_state_part_eV": -0.69, "screening_part_eV": 0.12, "counted_from": "the Fermi level", "reference_counted_from": "the Fermi level"}, "structure": {"cell": {"a": 9.946}, "sites": [["Ca", "24e", 0.2406, 0, 0], ["In", "8c", 0.25, 0.25, 0.25], ["O", "4a", 0, 0, 0]], "relaxed_in": "r²SCAN", "starting_structure": "a calculated one from the Alexandria database"}, "ground_state": {"method": "r²SCAN", "program": "our DFT code", "energy_above_hull_meV_per_atom": 46, "magnetic_order": "ferromagnetic", "kind_of_order_is_decided_in_this_method": false}, "notes_on_the_results": {"notes": ["The spins were started in the crystal's ferromagnetic order. The reference, calcium, is calculated with no moments allowed, so any shift includes what the moments themselves do."]}, "run_times": {"this_property": ["VASP, r²SCAN ground state with its core levels, 2 runs: 11 s (1 atom, 17×17×17 k-mesh) and 19 min (9 atoms, 7×7×7 k-mesh, spin-polarised) on 16 vCPUs.", "VASP, r²SCAN ΔSCF core-level binding energy from a ground state and a core-hole run, 2 runs: 15 min (27 atoms, 3×3×3 k-mesh) and 22 min (36 atoms, 32 k-points, spin-polarised) on 16 vCPUs.", "Together these used 15 vCPU-hours.", "Its runs, timed or not, include those on its reference."]}}